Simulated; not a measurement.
{"title": "an adsorbed TiCl taking Cl from the terrace, and leaving as TiCl₂, on Ti(0001) with 6 Cl on the cell's terrace", "sort": "a metal adatom's uptake of a ligand, and its desorption", "process": "chemical etching, by neutral molecules or atoms in a vacuum, with no ions, light or solvent", "equation": "*TiCl + *Cl → TiCl₂(g)", "notation": "A star marks an atom or group that is bound to the metal, and (g) one molecule in the gas. The adatom is written with every ligand that touches it, whether or not that also touches the terrace.", "surface": "Ti(0001), with one Ti adatom as *TiCl, and 6 further Cl on the terrace in each cell (5.1 per nm²). A learned potential relaxed 240 arrangements, and DFT 3 of the lowest that have just those ligands on the adatom, a further Cl near it and a whole terrace. The lowest that kept those ligands and the terrace in DFT began the search for paths. But the energies count from a form that r²SCAN+rVV10 puts about 0.20 eV lower. It came from a later check, which compared the minima that DFT had already met with any new ones that a learned potential proposed and DFT relaxed, with the further Cl at any distance. Another may be lower still.", "series": [{"series": "A metal's adatom takes a ligand from the terrace and desorbs (the element that it takes: Cl; the atoms of that element that it already has: 1; its other ligands, which are O atoms: 0; the atoms of that element on the cell's terrace: 6)", "what_changes": "the metal and its face", "here": "Ti on Ti(0001)"}, {"series": "A metal's adatom takes a ligand from the terrace and desorbs (the metal and its face: Ti on Ti(0001); the element that it takes: Cl; its other ligands, which are O atoms: 0; the atoms of that element on the cell's terrace: 6)", "what_changes": "the atoms of that element that it already has", "here": 1}, {"series": "A metal's adatom takes a ligand from the terrace and desorbs (the metal and its face: Ti on Ti(0001); the element that it takes: Cl; the atoms of that element that it already has: 1; its other ligands, which are O atoms: 0)", "what_changes": "the atoms of that element on the cell's terrace", "here": 6}], "method": {"slab": "The slab was cut from the bulk crystal, with 4 atomic layers. The lowest 2 are held at the bulk's places. For this record DFT relaxed all but the 32 held atoms of the slab's 72 (Ti₆₅Cl₇), in a periodic cell of 11.71 by 11.71 Å at 120° (1.19 nm²) that is 22.5 Å high.", "dft": "Plane-wave PAW DFT, with a cutoff of 510 eV (around which the plane waves fade out), a 3×3 mesh of k-points centred on Γ, Gaussian smearing of 0.2 eV and a dipole correction. Each gas is one molecule in a box, at the same cutoff. Structures were converged on r²SCAN+rVV10's own forces, to 0.03 eV/Å unless a doubt says otherwise, by our optimiser, in which a learned potential only chooses the next point. Each energy is then a single point with a search for lower electronic states, magnetic ones included. That search keeps the metal's magnetic order.", "search": "Paths were searched with the potential PET-MAD (PET-MAD-S 1.6, learned from r²SCAN without spin), with D3(BJ) added. From 6 choices of reacting atoms it relaxed 383 poses with the bonds half made, tried to climb from 19 of them to saddles, and drove the bonds from 40 other starts, and found 45 paths, repeats included. The choices were of these sorts: with Cl pulled along the terrace; with Cl pulled off the terrace. 8 of the lowest paths were then tried in DFT. Each saddle has a negative curvature in DFT, and was followed down on both sides. A lower path, or another reaction altogether, may exist. Beside those counts, a second search from 53 new starts, with another learned potential, offered DFT two further paths. DFT's choice at that stage came from it. The path from those searches leaves out a move of over 1 Å on the terrace. So a learned potential tried 254 hops, turns and uptakes, in search of a whole route, with any minima that the terrace's symmetry or an exchange of like atoms relates taken as one. DFT sized 1 route, by a few steps of relaxation at new minima, and across the proposed modes of new saddles. The record gives the best that DFT then followed, with each saddle converged and followed down on both sides. Not every saddle's vibrations were calculated, and at those without, only a few directions were tested for a second negative curvature.", "zero_point_terms": "They are harmonic, from the vibrations of 8 atoms at and around the reacting bonds, with all the others held.", "warnings": "The optimiser's points go through the program's interface for dynamics, which can warn of a trajectory's energy whenever the search jumps to an unrelated structure. A real change of electronic state at a given structure shows against its single point, and is then listed as a doubt."}, "known_errors": ["This sort of step hasn't been checked against measurements. In a related check of 14 measured bonds of H, O, Cl and I atoms to metals, r²SCAN+rVV10 overbound by a mean 12% (28% in the four with a halogen), where RPBE erred by 5%.", "In 25 such steps whose site and path were searched again, from other seeds and harder, the barrier moved by a mean 0.09 eV (16%). It fell by 0.1 to 0.2 eV in four, and rose by 0.1 to 0.5 eV in six. ", "Energies are electronic ones, extrapolated to no smearing, with no zero-point, thermal or entropy terms and no spin–orbit coupling. They hold for this slab and coverage, and the slab's size wasn't varied for this case.", "The adatom stands for one that a step edge, an ion or earlier etching has supplied, and the cost of making it isn't included. Real metals often etch through a thicker reacted layer, or as dimers and trimers, which weren't calculated."], "doubts": ["The leaving molecule has an open shell, for which semilocal DFT without spin–orbit coupling is less sure. That bears only on the energies to the gas.", "Some of these results are doubtful; see the notes after them."], "reacting_bonds": {"mechanism_searched": "The adatom binds one more Cl, which may also stay bound to the terrace. The path ends at the adsorbed TiCl₂, if that has a minimum, and the desorption is then given only as an energy.", "bonds_to_form": ["Ti65–Cl67"], "bonds_free_to_break_or_stay": ["Ti49–Cl67", "Ti50–Cl67", "Ti61–Cl67"]}, "outcome": "Two saddles were found on the path. The step's largest rise is from the surface before the step to the products apart. At the path's end the new ligand is on 2 terrace atoms.", "values": [{"quantity": "barrier", "definition": "The energy of saddle 2 less that of the surface before the step. It's the path's largest rise from a minimum to a later saddle.", "eV": {"r²SCAN+rVV10": 0.3, "rev-vdW-DF2": 0.41, "RPBE": 0.26}, "agreement": "The slab's 2 methods with dispersion span 0.11 eV, or 37% of r²SCAN+rVV10's value.", "zero_point_term_to_add_eV": {"r²SCAN+rVV10": -0.03}}, {"quantity": "reverse barrier", "definition": "The energy of saddle 2 less that of the path's end. It's the largest such rise on the way back from the path's end, from a minimum that has the new bond, and before any clearly lower one that lacks it.", "eV": {"r²SCAN+rVV10": 0.2, "rev-vdW-DF2": 0.14, "RPBE": 0.24}, "agreement": "The slab's 2 methods with dispersion span 0.06 eV, or 30% of r²SCAN+rVV10's value.", "zero_point_term_to_add_eV": {"r²SCAN+rVV10": -0.02}}, {"quantity": "largest rise", "definition": "Each method's own largest rise from one state to a later one, between the reactants and the products, among the states that it calculated. In r²SCAN+rVV10 it's from the surface before the step to the products apart.", "eV": {"r²SCAN+rVV10": 4.58, "rev-vdW-DF2": 5.14, "RPBE": 3.39}, "agreement": "The slab's 2 methods with dispersion span 0.56 eV, or 12% of r²SCAN+rVV10's value.", "zero_point_term_to_add_eV": {"r²SCAN+rVV10": -0.06}}, {"quantity": "reaction energy", "definition": "The energy of the products apart less that of the surface before the step. It's negative where the step releases energy. The surface after is the lowest of 4 relaxed forms.", "eV": {"r²SCAN+rVV10": 4.58, "rev-vdW-DF2": 5.14, "RPBE": 3.39}, "agreement": "The slab's 2 methods with dispersion agree on the sign, and span 0.56 eV, or 12% of r²SCAN+rVV10's value. RPBE, without dispersion, has the same sign as r²SCAN+rVV10.", "zero_point_term_to_add_eV": {"r²SCAN+rVV10": -0.06}}, {"quantity": "reaction energy before anything leaves", "definition": "The energy of the path's end less that of the surface before the step. The path's end may not be the adsorbed product's lowest form.", "eV": {"r²SCAN+rVV10": 0.09, "rev-vdW-DF2": 0.27, "RPBE": 0.02}, "zero_point_term_to_add_eV": {"r²SCAN+rVV10": -0.01}}, {"quantity": "desorption energy of what leaves", "definition": "The energy of the products apart less that of the path's end. It includes the surface's relaxation afterwards, and no barrier to it was searched for. The path's end may not be the adsorbed product's lowest form.", "eV": {"r²SCAN+rVV10": 4.48, "rev-vdW-DF2": 4.87, "RPBE": 3.37}, "agreement": "The slab's 2 methods with dispersion agree on the sign, and span 0.39 eV, or 9% of r²SCAN+rVV10's value. RPBE, without dispersion, has the same sign as r²SCAN+rVV10.", "zero_point_term_to_add_eV": {"r²SCAN+rVV10": -0.05}}, {"quantity": "reaction energy to the lowest adsorbed product found", "definition": "The energy of the lowest adsorbed product of a separate search, to which no path is given, less that of the surface before the step. In it the adatom is on 5 terrace atoms, and has Cl at 2.44 Å (on 2 terrace atoms) and Cl at 2.55 Å (on 2 terrace atoms).", "eV": {"r²SCAN+rVV10": -0.04, "rev-vdW-DF2": 0.23, "RPBE": -0.08}}, {"quantity": "desorption energy from the lowest adsorbed product found", "definition": "The energy of the products apart less that of this adsorbed product. No barrier to it was searched for.", "eV": {"r²SCAN+rVV10": 4.61, "rev-vdW-DF2": 4.9, "RPBE": 3.46}, "agreement": "The slab's 2 methods with dispersion agree on the sign, and span 0.29 eV, or 6% of r²SCAN+rVV10's value. RPBE, without dispersion, has the same sign as r²SCAN+rVV10."}], "rate_constants": {"about": "log₁₀ of rates in s⁻¹ over one saddle at one site, by harmonic transition-state theory. Each takes its method's energies, and r²SCAN+rVV10's quantum vibrations of the atoms that the zero-point terms cover, with those under 50 cm⁻¹ raised to that. The spread is that of the methods with dispersion. It isn't the whole error, since tunnelling, other paths, anharmonic motion and the other atoms' entropy are left out. None is given where a barrier is too low for the theory, or from a molecule that the method binds by under 3kT. They haven't been checked against measurements, and aren't rates of growth or etching.", "tables": [{"of": "From the surface before the step over saddle 2. The products lie above this saddle, so the whole step can be far slower.", "rates": [{"celsius": 25, "log10_per_second": {"r²SCAN+rVV10": 8.4, "rev-vdW-DF2": 6.5, "RPBE": 9.0}, "spread_in_decades": 1.9}, {"celsius": 250, "log10_per_second": {"r²SCAN+rVV10": 10.5, "rev-vdW-DF2": 9.5, "RPBE": 10.9}, "spread_in_decades": 1.0}, {"celsius": 600, "log10_per_second": {"r²SCAN+rVV10": 11.7, "rev-vdW-DF2": 11.0, "RPBE": 11.9}, "spread_in_decades": 0.7}]}, {"of": "Backwards from the path's end over saddle 2.", "rates": [{"celsius": 25, "log10_per_second": {"r²SCAN+rVV10": 9.6, "rev-vdW-DF2": 10.6, "RPBE": 9.0}, "spread_in_decades": 1.0}, {"celsius": 250, "log10_per_second": {"r²SCAN+rVV10": 11.0, "rev-vdW-DF2": 11.6, "RPBE": 10.7}, "spread_in_decades": 0.6}, {"celsius": 600, "log10_per_second": {"r²SCAN+rVV10": 11.8, "rev-vdW-DF2": 12.1, "RPBE": 11.6}, "spread_in_decades": 0.3}]}]}, "notes": ["In the surface after the step the other adsorbed Cl atoms are in the lowest arrangement that was relaxed for this record, so the energies to the gas include their rearranging.", "rev-vdW-DF2's values are less sure, since the program warned of the surface before the step, the surface after the step, saddle 2 and the path's end (unconfirmed state).", "In rev-vdW-DF2 the atoms' moments differ much from r²SCAN+rVV10's in the surface before the step, the surface after the step, saddle 1, saddle 2 and the path's end.", "In RPBE the atoms' moments differ much from r²SCAN+rVV10's in the surface before the step, the surface after the step, saddle 1, saddle 2 and the path's end."], "states": {"about": "All of these are r²SCAN+rVV10's, unless a key names another method. An atom's number is its place in the cell, and a bonded neighbour is any atom within about 1.3 times the sum of the covalent radii, which at a saddle can be a mere contact. Energies count from the surface before the step, with any arriving gas far away. An imaginary wavenumber is from DFT's curvature along a direction that the optimiser's model gave, so its size is a lower limit. Bader's charges are left out where their basins were doubtful, and on a slab with covalent bonds between like atoms, where their signs can mislead. Löwdin's are on another scale, and are too positive by the electrons that their orbitals miss, as their mean shows. Atoms' moments are Hirshfeld's. Where a molecule has no bound empty level, its LUMO is a state of its box. A d band's centre is taken from 10 eV below the Fermi level to 5 eV above. The dipole is the whole cell's, and is positive where its positive end is on top.", "in_order": [{"state": "the surface before the step", "is": "a minimum", "energy_eV": 0.0, "lengths_Å": {"Ti65–Cl67": 4.33, "Ti49–Cl67": 3.82, "Ti50–Cl67": 2.44, "Ti61–Cl67": 2.52}, "bonded_neighbours_Å": {"Ti49": "Cl71 2.45, 9 Ti at 2.65 to 3.18", "Ti50": "Cl67 2.44, 10 Ti at 2.73 to 3.31", "Ti61": "Cl72 2.51, Cl67 2.52, Cl71 2.75, 9 Ti at 2.84 to 3.06", "Ti65": "Ti54 2.29, Ti59 3.01, Ti55 3.01, Ti50 3.31, Ti58 3.31, Cl66 2.55", "Cl67": "Ti50 2.44, Ti62 2.51, Ti61 2.52"}, "loewdin_charges_e": {"Ti49": 0.26, "Ti50": 0.29, "Ti61": 0.42, "Ti65": 0.34, "Cl67": -0.32, "mean of all atoms": 0.15}, "moments_muB": {"cell": 16.77, "Ti49": -0.6, "Ti50": -0.38, "Ti61": -0.46, "Ti65": 1.38, "Cl67": -0.05}, "work_function_eV": 3.78, "d_band_centres_from_the_fermi_level_eV": {"Ti49": 0.99, "Ti50": 0.98, "Ti61": 0.77, "Ti65": 1.18}, "cell's_moment_by_method_muB": {"r²SCAN+rVV10": 16.8, "rev-vdW-DF2": 9.9, "RPBE": 15.8}, "dipole_e_Å": 0.21}, {"state": "the path's start", "is": "a minimum", "energy_eV": 0.0, "lengths_Å": {"Ti65–Cl67": 4.33, "Ti49–Cl67": 3.82, "Ti50–Cl67": 2.44, "Ti61–Cl67": 2.52}}, {"state": "saddle 1", "is": "a saddle", "energy_eV": 0.25, "lengths_Å": {"Ti65–Cl67": 3.95, "Ti49–Cl67": 2.58, "Ti50–Cl67": 2.47, "Ti61–Cl67": 2.51}, "angles_deg": {"Ti49–Cl67–Ti65": 66, "Ti50–Cl67–Ti65": 60, "Ti61–Cl67–Ti65": 127}, "imaginary_wavenumber_per_cm": 66, "bonded_neighbours_Å": {"Ti49": "Cl67 2.58, Cl71 2.87, 9 Ti at 2.79 to 3.05", "Ti50": "Cl67 2.47, 9 Ti at 2.74 to 3.17", "Ti61": "Cl67 2.51, Cl72 2.51, 9 Ti at 2.78 to 3.10", "Ti65": "Ti54 2.31, Ti59 2.93, Ti55 3.06, Ti58 3.19, Cl66 2.53", "Cl67": "Ti50 2.47, Ti61 2.51, Ti49 2.58"}, "loewdin_charges_e": {"Ti49": 0.39, "Ti50": 0.28, "Ti61": 0.32, "Ti65": 0.35, "Cl67": -0.34, "mean of all atoms": 0.15}, "moments_muB": {"cell": 14.2, "Ti49": -1.03, "Ti50": -0.62, "Ti61": -0.63, "Ti65": 1.4, "Cl67": -0.06}, "work_function_eV": 3.74, "dipole_e_Å": 0.24, "other_bonds_since_the_reactants": "Ti52–Cl71 formed, and Ti61–Cl71 and Ti62–Cl67 parted"}, {"state": "intermediate 1", "is": "a minimum", "energy_eV": 0.14, "lengths_Å": {"Ti65–Cl67": 3.91, "Ti49–Cl67": 2.59, "Ti50–Cl67": 2.46, "Ti61–Cl67": 2.5}, "other_bonds_since_the_reactants": "Ti52–Cl71 and Ti63–Cl71 formed, and Ti49–Cl71, Ti61–Cl71 and Ti62–Cl67 parted"}, {"state": "saddle 2", "is": "a saddle", "energy_eV": 0.3, "lengths_Å": {"Ti65–Cl67": 2.92, "Ti49–Cl67": 2.5, "Ti50–Cl67": 2.54, "Ti61–Cl67": 2.73}, "angles_deg": {"Ti49–Cl67–Ti65": 77, "Ti50–Cl67–Ti65": 66, "Ti61–Cl67–Ti65": 130}, "imaginary_wavenumber_per_cm": 83, "bonded_neighbours_Å": {"Ti49": "Cl67 2.50, 10 Ti at 2.75 to 3.38", "Ti50": "Cl67 2.54, 10 Ti at 2.72 to 3.09", "Ti61": "Cl72 2.49, Cl67 2.73, 9 Ti at 2.80 to 3.08", "Ti65": "Ti54 2.33, Ti55 2.92, Ti50 2.97, Ti59 3.25, Ti49 3.38, Cl66 2.61, Cl67 2.92", "Cl67": "Ti49 2.50, Ti50 2.54, Ti61 2.73, Ti65 2.92"}, "loewdin_charges_e": {"Ti49": 0.3, "Ti50": 0.25, "Ti61": 0.33, "Ti65": 0.41, "Cl67": -0.35, "mean of all atoms": 0.15}, "moments_muB": {"cell": 13.97, "Ti49": -0.64, "Ti50": -0.33, "Ti61": -0.77, "Ti65": 1.38, "Cl67": -0.06}, "work_function_eV": 3.81, "dipole_e_Å": 0.18, "other_bonds_since_the_reactants": "Ti52–Cl71 and Ti63–Cl71 formed, and Ti49–Cl71, Ti61–Cl71 and Ti62–Cl67 parted"}, {"state": "the path's end", "is": "a minimum", "energy_eV": 0.09, "lengths_Å": {"Ti65–Cl67": 2.42, "Ti49–Cl67": 2.55, "Ti50–Cl67": 2.63, "Ti61–Cl67": 3.64}, "bonded_neighbours_Å": {"Ti49": "Cl67 2.55, 10 Ti at 2.72 to 3.38", "Ti50": "Cl67 2.63, 10 Ti at 2.72 to 3.06", "Ti61": "Cl72 2.49, 9 Ti at 2.73 to 3.08", "Ti65": "Ti54 2.37, Ti55 3.01, Ti50 3.05, Ti59 3.23, Ti49 3.38, Cl67 2.42, Cl66 2.46", "Cl67": "Ti65 2.42, Ti49 2.55, Ti50 2.63"}, "loewdin_charges_e": {"Ti49": 0.32, "Ti50": 0.3, "Ti61": 0.26, "Ti65": 0.47, "Cl67": -0.34, "mean of all atoms": 0.15}, "moments_muB": {"cell": 11.17, "Ti49": -0.88, "Ti50": -0.77, "Ti61": -0.88, "Ti65": 0.89, "Cl67": -0.07}, "work_function_eV": 3.78, "dipole_e_Å": 0.21, "other_bonds_since_the_reactants": "Ti52–Cl71 and Ti63–Cl71 formed, and Ti49–Cl71, Ti61–Cl71 and Ti62–Cl67 parted"}, {"state": "the surface after the step", "is": "a minimum", "bonded_neighbours_Å": {"Ti49": "Cl69 2.49, 9 Ti at 2.76 to 3.01", "Ti50": "Cl71 2.49, 9 Ti at 2.76 to 3.01", "Ti61": "Cl69 2.55, Cl71 2.55, 9 Ti at 2.83 to 3.01"}, "loewdin_charges_e": {"Ti49": 0.28, "Ti50": 0.28, "Ti61": 0.36, "mean of all atoms": 0.16}, "moments_muB": {"cell": 6.99, "Ti49": -0.97, "Ti50": -0.97, "Ti61": -0.93}, "work_function_eV": 4.06, "cell's_moment_by_method_muB": {"r²SCAN+rVV10": 7.0, "rev-vdW-DF2": 9.0, "RPBE": 7.3}, "dipole_e_Å": 0.01}, {"state": "the leaving gas", "is": "a molecule of TiCl₂", "lengths_Å": {"Ti65–Cl67": 2.23}, "bonded_neighbours_Å": {"Ti65": "Cl66 2.23, Cl67 2.23", "Cl67": "Ti65 2.23"}, "bader_charges_e": {"Ti65": 1.35, "Cl67": -0.68}, "loewdin_charges_e": {"Ti65": 0.95, "Cl67": -0.42, "mean of all atoms": 0.03}, "moments_muB": {"molecule": 2.0, "Ti65": 1.99}, "homo_lumo_gap_eV": {"r²SCAN+rVV10": 1.42}}]}, "structures": {"about": "Positions in Å of the reacting groups and the atoms that hold them, with the vacuum along +z. The minima and saddles are r²SCAN+rVV10's. The slab is periodic in its plane, so two bonded atoms may be printed a cell apart.", "the path's start": "Ti49 1.60 0.94 12.91; Ti50 0.16 3.43 13.00; Ti54 2.93 3.44 12.50; Ti55 1.48 5.82 12.94; Ti58 5.70 3.43 13.00; Ti59 4.37 5.81 12.94; Ti60 2.93 8.32 13.02; Ti61 -1.42 0.81 13.14; Ti62 -2.92 3.40 13.18; Ti65 2.93 3.88 14.75; Cl66 2.93 6.43 14.94; Cl67 -1.21 2.64 14.86", "saddle 1": "Ti49 1.47 0.92 13.23; Ti50 0.20 3.39 12.98; Ti54 2.92 3.39 12.51; Ti55 1.49 5.81 12.97; Ti58 5.71 3.44 12.99; Ti59 4.39 5.80 12.91; Ti60 2.93 8.30 13.02; Ti61 -1.44 0.76 12.93; Ti62 -2.97 3.43 13.12; Ti65 3.10 3.91 14.75; Cl66 2.96 6.44 14.93; Cl67 -0.28 1.87 14.87", "saddle 2": "Ti49 1.53 0.98 13.04; Ti50 0.15 3.43 12.92; Ti54 2.90 3.39 12.46; Ti55 1.48 5.81 12.91; Ti58 5.73 3.41 13.01; Ti59 4.37 5.77 13.00; Ti60 2.99 8.31 13.03; Ti61 -1.37 0.86 13.01; Ti62 -2.94 3.37 13.08; Ti65 2.48 3.76 14.73; Cl66 2.89 6.32 14.97; Cl67 0.23 1.92 14.96", "the path's end": "Ti49 1.50 1.02 13.13; Ti50 0.15 3.38 13.09; Ti54 2.94 3.40 12.46; Ti55 1.46 5.79 12.98; Ti58 5.75 3.41 12.99; Ti59 4.37 5.79 12.98; Ti60 2.94 8.30 12.94; Ti61 -1.42 0.85 12.81; Ti62 -2.91 3.35 13.07; Ti65 2.66 3.73 14.79; Cl66 2.95 6.15 15.07; Cl67 0.88 2.17 15.31"}, "notes_on_the_results": {"doubts": ["This slab's lowest state is magnetic in r²SCAN+rVV10, and more weakly so in RPBE, which wasn't checked against a measurement.", "As the surface before the step was relaxed, Ti61–Cl71 formed, and Ti52–Cl71 parted, so it may differ from its description.", "The program warned of the electronic state or energy of the lowest adsorbed product (changed order).", "The program warned of the electronic state or energy of the surface before the step (changed order, unconfirmed state).", "The program warned of the electronic state or energy of the path's start (changed order, unconfirmed state)."]}, "run_times": ["search for an adatom's site with the learned potential PET-MAD and D3(BJ), 2 runs (72 atoms): 416 to 550 s each on 16 vCPUs (AMD EPYC).", "r²SCAN+rVV10 relaxation, with the learned potential PET-MAD choosing the steps, 13 runs (69 to 72 atoms): 502 to 2,405 s each on 32 vCPUs (AMD EPYC, AMD EPYC 9755, Intel Xeon).", "r²SCAN+rVV10 single point, with a search for lower electronic states, 21 runs (69 to 72 atoms): 212 to 2,249 s each on 32 vCPUs (AMD EPYC, AMD EPYC 9755, Intel Xeon, Intel Xeon 6975P-C).", "r²SCAN+rVV10 relaxations of a molecule in the DFT code, from several shapes and spins (3 atoms): 823 s on 8 vCPUs (AMD EPYC).", "starts for a second search with the learned potential PET-MAD and D3(BJ), 2 runs (72 atoms): 146 to 228 s each on 8 vCPUs (AMD EPYC, Intel Xeon).", "searches for saddles and their ends with a learned potential, and not DFT, 7 runs (72 atoms): 14 to 109 s each on one shared H100.", "single points on a second search's paths with the learned potential PET-MAD and D3(BJ), 2 runs (72 atoms): 37 to 38 s each on 4 vCPUs (Intel Xeon).", "search for the step's paths with the learned potential PET-MAD and D3(BJ), 2 runs (72 atoms): 806 to 1,079 s each on 16 vCPUs (AMD EPYC, Intel Xeon).", "r²SCAN+rVV10 search for saddles and their ends in the DFT code, with the learned potential PET-MAD choosing the steps, 2 runs (72 atoms): 5,944 to 9,258 s each on 32 vCPUs (AMD EPYC, AMD EPYC 9755).", "relaxations with the learned potential PET-MAD and D3(BJ) (69 atoms): 331 s on 8 vCPUs (AMD EPYC).", "r²SCAN+rVV10 relaxation of a molecule in the DFT code, with the learned potential PET-MAD choosing the steps, 2 runs (3 atoms): 196 to 415 s each on 8 vCPUs (Intel Xeon).", "r²SCAN+rVV10 single point of a molecule in the DFT code, with a search for lower electronic states, 2 runs (3 atoms): 97 to 179 s each on 8 vCPUs (Intel Xeon).", "rev-vdW-DF2 single point of a molecule in the DFT code, with a search for lower electronic states (3 atoms): 94 s on 8 vCPUs (Intel Xeon).", "RPBE single point of a molecule in the DFT code, with a search for lower electronic states (3 atoms): 34 s on 8 vCPUs (Intel Xeon).", "rev-vdW-DF2 single point, with a search for lower electronic states, 2 runs (72 atoms): 764 to 1,002 s each on 32 vCPUs (AMD EPYC 9755).", "RPBE single point, with a search for lower electronic states, 2 runs (72 atoms): 334 to 535 s each on 32 vCPUs (AMD EPYC 9755).", "rev-vdW-DF2 single points on 4 structures in the DFT code, with a search for lower electronic states (72 atoms): 3,717 s on 32 vCPUs (AMD EPYC 9755).", "RPBE single points on 4 structures in the DFT code, with a search for lower electronic states (72 atoms): 2,164 s on 32 vCPUs (AMD EPYC 9755).", "r²SCAN+rVV10 force constants by finite differences in the DFT code, 7 runs (69 to 72 atoms): 1,669 to 3,630 s each on 32 vCPUs (AMD EPYC 9755, Intel Xeon, Intel Xeon 6975P-C).", "r²SCAN+rVV10 force constants by finite differences in the DFT code (3 atoms): 706 s on 8 vCPUs (Intel Xeon).", "relaxations with a learned potential, and not DFT (72 atoms): 1 s on one shared H100.", "r²SCAN+rVV10 rough relaxation of a proposed saddle across its mode in the DFT code, with the learned potential PET-MAD choosing the steps, 3 runs (72 atoms): 536 to 2,512 s each on 32 vCPUs (AMD EPYC 9755).", "r²SCAN+rVV10 rough relaxation of a proposed minimum in the DFT code, with the learned potential PET-MAD choosing the steps, 2 runs (72 atoms): 627 to 1,903 s each on 32 vCPUs (AMD EPYC 9755).", "rev-vdW-DF2 single points on 3 structures in the DFT code, with a search for lower electronic states (72 atoms): 1,712 s on 32 vCPUs (Intel Xeon 6975P-C).", "RPBE single points on 3 structures in the DFT code, with a search for lower electronic states (72 atoms): 1,047 s on 32 vCPUs (AMD EPYC 9755)."]}